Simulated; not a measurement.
{"material": "amorphous SiO₂/largely crystalline HfO₂ with an oxide layer of 50% Tb and 50% W", "family": "dipole layers between amorphous silica and largely crystalline hafnia", "design": {"dopant": "W", "codopant": "Tb", "share": 50}, "added_cations_1e14_per_cm2": {"Tb": 3.63, "W": 3.63}, "method": "Learned potentials made this structure. NEP89 quenched the two films, and PET-MAD relaxed them, and then, with every mass set to 25 u, melted the middle of the stack at 5000 K, held it at 3200 K for 4.5 ps, cooled it to 1400 K in 9 ps and then to 100 K, and relaxed it. r²SCAN in our DFT code at 500 eV (PAW, Γ point, dipole correction) then relaxed it for up to 12 steps, towards 0.12 eV/Å. Atoms tagged 0 stayed where the potentials put them, and those tagged 2 moved as one body. The undoped stacks' and crystalline oxides' values were calculated beforehand in our DFT code, with the same PAW files. A threshold shift is the vacuum step of a blank, which is the same stack with a layer of HfO₂, less this stack's. The learned potential is poor for open 4f shells, so it melted Y in place of Tb, and only the DFT relaxation tells the two apart. There Tb is trivalent, with its 4f electrons held in the core, so their levels are left out of the gap.", "check_against_measurements": "This method missed its check: for six elements, differences between mean shifts were 0.32 V off, where 0.25 was allowed and predicting no change gives 0.44. That supports a large change's direction, and not its size. The other quantities are unchecked. No measured shift was compared for Tb. No measured shift was compared for W.", "limits": "There is no silicon channel, gate metal or fixed charge, and the layer was put at the interface by hand. The potentials have no explicit long-range electrostatics. PET-MAD's energies favour large dipoles more than r²SCAN's do, so it probably exaggerates differences between layers. The slab's free faces can set its gap. The melt's height is fixed by an assumed volume for each oxide, which the added thickness mostly repeats.", "note": "This is one small glass. Its step scatters from glass to glass by 0.6 to 1.2 V, depending on the layer, so only the mean of many is a prediction. A state's shares are as our DFT code divides it among the atoms, and another division would give other shares.", "caution": "Some of these results are doubtful; see the notes after them.", "zero_of_the_shifts": "The blank only adds HfO₂ to HfO₂, which should shift nothing, yet its vacuum step lies 0.26 ± 0.05 V from that of the stack with no layer, for an unknown cause. So the zero of these shifts is unsure by about that much, and those from the blank were mostly more negative than the measured ones. This layer's mean shift is negative from the blank and positive from the stack with no layer, so the calculation doesn't show which way it moves a threshold.", "threshold_shift_of_all_cells_V": {"mean": -0.208, "standard_error": 0.063, "cells": 125, "mean_from_the_stack_with_no_layer": 0.048}, "r2SCAN": {"vacuum_step_hafnia_less_silica_eV": -0.956, "slab_gap_eV": 2.913, "highest_filled_state_shares": {"O": 0.95, "Si": 0.0, "Hf": 0.05, "W": 0.0, "Tb": 0.0}, "lowest_empty_state_shares": {"O": 0.39, "Si": 0.01, "Hf": 0.06, "W": 0.54, "Tb": 0.0}, "threshold_shift_V": -0.652, "largest_force_left_eV_per_angstrom": 0.516, "dopants": {"Tb": {"effective_coordination_number": 5.21, "oxygen_bond_angstrom": 2.267, "share_of_its_oxygens_on_Si": 0.47, "share_of_its_oxygens_on_Hf": 0.47}, "W": {"effective_coordination_number": 4.77, "oxygen_bond_angstrom": 1.85, "share_of_its_oxygens_on_Si": 0.1, "share_of_its_oxygens_on_Hf": 0.76}}, "Si_O_Si_bridges": 42, "oxygens_on_one_Si": 12, "O_O_bonds": 0}, "structure_from_the_learned_potentials": {"cell_angstrom": [10.5, 10.5, 30.0], "elements": "O O O Si O Si O Si O O O Si Si O Si O Si O O Si O O O Si Si O O O Si Si O Si O Si O Si O Si O Si O O Si O Si O O O O Si O O O O O O O O O O Si O Si O Si O O O O O Si O Hf Hf O Hf O O O O O O Hf O Hf Hf O Hf O Hf O O O O O Hf Hf Hf O O Hf O Hf O O O O Hf Hf O O O Hf O O O Hf O O Hf O O O Hf O O O O O O Hf O Hf O O O Hf O O Hf O O Hf O O O O W O O Tb O O O O W W O Tb O O O O W O O Tb Tb O O", "tags": "11101001101000111110100100000011100101010110010010110101001111001000111022211212212212111122111211121212112121212212112221222121211121221212122111111111111111111111111111", "positions_angstrom": [[2.372, 5.854, 9.984], [3.908, 2.345, 12.07], [4.431, 0.816, 9.912], [3.048, 6.274, 8.546], [5.611, 5.798, 9.942], [3.704, 4.766, 6.081], [3.866, 1.414, 7.591], [4.923, 9.846, 13.075], [0.793, 9.362, 12.234], [5.513, 8.206, 5.466], [6.504, 3.391, 14.952], [8.765, 9.824, 6.399], [5.03, 0.634, 8.408], [2.208, 0.648, 5.642], [2.322, 9.32, 11.578], [5.969, 8.858, 12.331], [5.666, 7.172, 9.11], [8.613, 8.721, 11.742], [8.453, 1.725, 10.02], [8.962, 6.721, 6.59], [7.942, 2.718, 19.055], [8.94, 5.704, 7.87], [10.147, 10.12, 5.554], [2.405, 6.241, 11.571], [7.987, 1.631, 8.385], [7.657, 6.452, 5.619], [0.04, 3.918, 9.027], [5.44, 9.821, 7.516], [5.764, 9.775, 5.909], [8.961, 4.293, 8.666], [5.752, 0.64, 13.512], [7.142, 8.047, 11.553], [0.722, 1.442, 8.917], [3.611, 1.467, 5.991], [2.461, 5.691, 5.478], [5.408, 3.257, 16.177], [8.666, 0.412, 7.588], [9.144, 2.048, 11.49], [1.766, 6.825, 7.724], [0.903, 10.367, 9.141], [6.324, 6.992, 7.663], [7.834, 4.385, 9.89], [3.982, 2.33, 10.485], [6.371, 1.542, 8.458], [6.106, 6.777, 6.058], [9.265, 0.585, 12.268], [8.414, 3.063, 7.736], [5.112, 5.533, 5.655], [2.146, 9.931, 10.086], [1.471, 6.856, 6.116], [6.603, 8.154, 9.997], [10.093, 9.835, 9.95], [4.819, 0.511, 5.314], [3.433, 5.292, 12.304], [8.879, 8.308, 6.995], [5.167, 3.314, 9.914], [3.632, 4.993, 7.701], [3.628, 3.132, 5.668], [1.066, 6.224, 12.586], [0.153, 2.608, 11.234], [9.84, 9.712, 11.546], [7.425, 6.605, 12.16], [1.202, 9.896, 6.061], [1.726, 8.403, 5.581], [6.25, 4.4, 10.432], [1.096, 9.805, 7.665], [4.09, 7.516, 8.744], [7.354, 10.024, 5.582], [8.451, 2.881, 12.722], [2.524, 2.912, 9.942], [0.925, 2.78, 9.796], [10.402, 6.494, 5.848], [4.112, 9.349, 24.252], [9.369, 9.344, 24.264], [5.259, 0.596, 24.686], [2.461, 9.285, 20.48], [9.487, 8.938, 17.279], [0.333, 2.344, 22.867], [4.281, 3.283, 20.186], [5.584, 5.848, 22.867], [5.255, 4.099, 24.681], [1.297, 9.053, 18.75], [4.108, 5.845, 24.251], [8.115, 2.344, 22.681], [4.94, 6.867, 18.823], [1.45, 0.596, 23.149], [9.34, 4.852, 20.488], [1.226, 6.509, 14.541], [2.623, 9.956, 16.679], [0.583, 5.83, 20.291], [0.336, 9.346, 22.869], [8.11, 5.848, 22.68], [1.613, 0.562, 21.034], [6.922, 3.609, 21.032], [5.397, 9.751, 17.643], [1.445, 7.595, 23.145], [3.932, 0.677, 17.48], [2.132, 2.359, 20.192], [6.985, 7.841, 20.962], [2.819, 0.601, 24.625], [7.366, 9.066, 17.054], [0.012, 7.59, 24.679], [7.883, 6.334, 19.916], [5.254, 7.596, 24.682], [4.974, 1.706, 16.163], [3.597, 0.311, 19.52], [8.073, 0.596, 24.642], [2.668, 4.417, 17.354], [4.109, 2.345, 24.254], [2.725, 2.552, 18.117], [2.858, 5.842, 22.662], [9.512, 5.708, 15.197], [1.446, 4.094, 23.147], [2.864, 9.357, 22.664], [6.772, 0.313, 21.125], [5.59, 9.349, 22.872], [5.645, 10.109, 19.71], [9.499, 7.561, 20.147], [2.815, 4.097, 24.62], [9.367, 2.342, 24.264], [0.33, 5.843, 22.864], [1.557, 7.519, 20.984], [8.07, 7.596, 24.637], [6.7, 4.096, 23.163], [0.012, 4.093, 24.682], [4.312, 8.411, 19.981], [2.862, 2.344, 22.663], [5.677, 5.907, 14.279], [2.816, 7.598, 24.614], [7.63, 9.935, 18.936], [8.552, 9.382, 20.691], [0.252, 2.486, 19.533], [9.364, 5.842, 24.263], [6.872, 7.451, 18.361], [8.069, 4.095, 24.637], [8.119, 9.354, 22.681], [9.02, 2.715, 20.711], [0.016, 0.593, 24.684], [0.348, 0.6, 16.807], [6.704, 0.597, 23.166], [6.639, 8.045, 15.488], [5.589, 2.346, 22.873], [6.699, 7.597, 23.164], [1.549, 4.194, 20.978], [9.344, 0.672, 20.465], [5.646, 1.553, 18.922], [8.698, 5.639, 17.928], [5.911, 3.31, 19.517], [1.29, 4.963, 15.902], [4.47, 8.962, 14.406], [7.692, 5.02, 13.435], [2.848, 7.808, 11.582], [3.14, 6.74, 14.699], [6.011, 5.374, 19.624], [4.013, 4.068, 15.804], [4.941, 7.315, 15.101], [9.898, 4.942, 16.837], [3.355, 5.635, 18.668], [4.466, 3.892, 13.331], [0.872, 8.17, 15.61], [5.799, 3.832, 17.642], [0.747, 5.221, 18.273], [7.861, 0.407, 16.236], [0.806, 9.394, 17.019], [3.482, 10.122, 12.374], [6.241, 4.206, 12.046], [9.079, 1.185, 18.022], [7.486, 1.402, 14.294], [9.501, 3.25, 16.713], [4.592, 7.036, 16.837]]}, "structure_after_r2SCAN": {"cell_angstrom": [10.5, 10.5, 30.0], "elements": "O O O Si O Si O Si O O O Si Si O Si O Si O O Si O O O Si Si O O O Si Si O Si O Si O Si O Si O Si O O Si O Si O O O O Si O O O O O O O O O O Si O Si O Si O O O O O Si O Hf Hf O Hf O O O O O O Hf O Hf Hf O Hf O Hf O O O O O Hf Hf Hf O O Hf O Hf O O O O Hf Hf O O O Hf O O O Hf O O Hf O O O Hf O O O O O O Hf O Hf O O O Hf O O Hf O O Hf O O O O W O O Tb O O O O W W O Tb O O O O W O O Tb Tb O O", "tags": "11101001101000111110100100000011100101010110010010110101001111001000111022211212212212111122111211121212112121212212112221222121211121221212122111111111111111111111111111", "positions_angstrom": [[2.398, 5.711, 9.94], [3.871, 2.381, 12.002], [4.439, 0.794, 9.91], [3.048, 6.274, 8.546], [5.594, 5.809, 9.925], [3.704, 4.766, 6.081], [3.866, 1.414, 7.591], [5.02, 9.704, 12.944], [0.764, 9.358, 12.242], [5.513, 8.206, 5.466], [6.774, 3.344, 14.657], [8.765, 9.824, 6.399], [5.03, 0.634, 8.408], [2.208, 0.648, 5.642], [2.278, 9.281, 11.562], [5.829, 8.388, 12.362], [5.664, 7.188, 9.099], [8.47, 8.863, 11.808], [8.502, 1.712, 9.984], [8.962, 6.721, 6.59], [8.343, 2.339, 18.643], [8.94, 5.704, 7.87], [10.147, 10.12, 5.554], [2.101, 6.224, 11.447], [7.987, 1.631, 8.385], [7.657, 6.452, 5.619], [0.04, 3.918, 9.027], [5.44, 9.821, 7.516], [5.764, 9.775, 5.909], [8.961, 4.293, 8.666], [5.989, 0.444, 12.95], [7.156, 7.951, 11.488], [0.681, 1.423, 8.883], [3.611, 1.467, 5.991], [2.461, 5.691, 5.478], [5.712, 3.072, 15.843], [8.666, 0.412, 7.588], [9.229, 2.054, 11.414], [1.766, 6.825, 7.724], [0.871, 10.352, 9.139], [6.324, 6.992, 7.663], [7.821, 4.369, 9.847], [3.987, 2.32, 10.422], [6.371, 1.542, 8.458], [6.106, 6.777, 6.058], [9.334, 0.622, 12.241], [8.414, 3.063, 7.736], [5.112, 5.533, 5.655], [2.119, 9.967, 10.1], [1.471, 6.856, 6.116], [6.583, 8.207, 9.96], [10.074, 9.782, 9.952], [4.819, 0.511, 5.314], [2.844, 5.288, 12.566], [8.879, 8.308, 6.995], [5.145, 3.326, 9.834], [3.632, 4.993, 7.701], [3.628, 3.132, 5.668], [0.684, 6.319, 12.276], [0.253, 2.574, 11.194], [9.809, 9.697, 11.552], [7.664, 6.498, 11.834], [1.202, 9.896, 6.061], [1.726, 8.403, 5.581], [6.249, 4.394, 10.357], [1.096, 9.805, 7.665], [4.09, 7.516, 8.744], [7.354, 10.024, 5.582], [8.517, 2.919, 12.57], [2.55, 2.881, 9.823], [0.953, 2.763, 9.731], [10.402, 6.494, 5.848], [4.584, 8.957, 23.811], [9.84, 8.952, 23.823], [5.73, 0.204, 24.245], [2.885, 8.906, 20.025], [9.828, 8.787, 16.991], [0.804, 1.952, 22.426], [4.755, 2.889, 19.843], [6.056, 5.456, 22.426], [5.726, 3.707, 24.24], [1.687, 8.694, 18.346], [4.58, 5.454, 23.81], [8.586, 1.952, 22.24], [5.389, 6.522, 18.467], [1.922, 0.204, 22.708], [9.824, 4.43, 20.096], [1.498, 6.204, 14.144], [2.974, 9.657, 16.309], [1.052, 5.435, 19.926], [0.807, 8.954, 22.428], [8.582, 5.456, 22.239], [2.056, 0.162, 20.616], [7.395, 3.28, 20.623], [5.783, 9.456, 17.205], [1.916, 7.203, 22.704], [4.355, 0.366, 17.008], [2.609, 1.941, 19.773], [7.422, 7.422, 20.546], [3.29, 0.209, 24.183], [7.736, 8.713, 16.648], [0.484, 7.198, 24.238], [8.342, 5.875, 19.57], [5.726, 7.204, 24.241], [5.393, 1.494, 15.703], [3.969, 0.007, 19.042], [8.544, 0.204, 24.201], [2.959, 4.122, 17.068], [4.581, 1.954, 23.813], [3.164, 2.235, 17.713], [3.329, 5.451, 22.221], [9.822, 5.415, 14.858], [1.918, 3.702, 22.706], [3.335, 8.965, 22.223], [7.19, -0.029, 20.695], [6.062, 8.957, 22.431], [6.035, 9.842, 19.274], [9.919, 7.144, 19.737], [3.287, 3.705, 24.179], [9.838, 1.95, 23.822], [0.801, 5.451, 22.422], [2.007, 7.15, 20.556], [8.541, 7.205, 24.196], [7.172, 3.705, 22.722], [0.483, 3.701, 24.24], [4.754, 8.114, 19.557], [3.334, 1.952, 22.222], [5.782, 5.834, 13.943], [3.287, 7.206, 24.173], [7.957, 9.57, 18.536], [8.956, 8.964, 20.223], [0.719, 2.1, 19.151], [9.836, 5.45, 23.822], [7.279, 7.076, 17.933], [8.54, 3.703, 24.196], [8.59, 8.962, 22.24], [9.484, 2.287, 20.265], [0.488, 0.201, 24.243], [0.746, 0.308, 16.342], [7.176, 0.205, 22.725], [6.998, 7.78, 15.051], [6.06, 1.954, 22.432], [7.171, 7.205, 22.723], [2.046, 3.805, 20.541], [9.757, 0.249, 19.98], [6.051, 1.241, 18.431], [9.055, 5.214, 17.58], [6.36, 2.968, 19.122], [1.642, 4.684, 15.52], [4.796, 9.107, 14.45], [7.861, 4.99, 13.278], [2.702, 7.733, 11.447], [3.381, 6.869, 14.425], [6.438, 5.014, 19.269], [4.294, 3.848, 15.518], [5.168, 7.289, 14.809], [10.255, 4.592, 16.444], [3.752, 5.323, 18.325], [4.456, 4.001, 13.197], [1.105, 7.811, 15.306], [6.152, 3.587, 17.3], [1.109, 4.864, 17.894], [8.127, 0.092, 15.826], [1.19, 9.1, 16.627], [3.516, 9.946, 12.362], [6.235, 4.192, 11.95], [9.433, 0.77, 17.526], [7.582, 1.26, 14.023], [9.868, 2.902, 16.271], [4.943, 6.827, 16.511]]}, "notes_on_the_results": {"known_limit": "Where our DFT code holds a lanthanide's 4f shell in the core, it uses pslibrary's PAW files with an added f projector. That projector was set by agreement with VASP, so a repeat in VASP isn't wholly independent. "}, "run_times": ["melt and quench of 2 cells with the learned potential PET-MAD, 64 runs (170 atoms): 2,822 to 5,839 s each on 4 vCPUs (AMD EPYC, Intel Xeon).", "r²SCAN relaxation in our DFT code, 128 runs (170 atoms): 163 to 1,241 s each on 16 vCPUs (AMD EPYC, Intel Xeon).", "HSE06 single point in our DFT code, 3 runs (170 atoms): 606 to 1,069 s each on 16 vCPUs (AMD EPYC, Intel Xeon)."]}